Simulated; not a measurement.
{"formula": "HfCuGa", "space_group": "P-6m2", "property": "Bader charges", "method": {"name": "r²SCAN, with Bader's analysis of the density", "program": "our DFT code", "known_error": "In our tests on over 100 crystals, our DFT code's and VASP's mean charges of an element differed by 0.01 e in the median, and by about 0.3 e at most, in perchlorates, where our DFT code's match a calculation with all the electrons."}, "notes": ["Sites are numbered by element in the order of the structure's list, and are given only where an element's atoms differ by 0.05 e or more.", "A Bader charge is not an oxidation state: in a salt it's usually smaller, and in an alloy it also counts how the atoms share the space.", "Our own script averages the atoms' charges, and gives any maximum of the density on a bond between two like atoms of a non-metal or metalloid to those atoms.", "Electrons between the atoms, as in an electride, count as an atom's unless the density has a maximum there.", "The values leave out spin–orbit coupling."], "caution": "The crystal's structure or ground state is in some doubt; see the notes after the results.", "values": {"mean_charges_e": {"Hf": 1.55, "Cu": -0.83, "Ga": -0.72}, "charges_of_unlike_sites_e": {"Hf1": 1.59, "Hf2": 1.52}, "mean_basin_volumes_Å3": {"Hf": 14.6, "Cu": 15.9, "Ga": 17.7}}, "structure": {"cell": {"a": 4.141, "c": 6.485}, "sites": [["Hf", "1a", 0, 0, 0], ["Hf", "1b", 0, 0, 0.5], ["Cu", "2h", "1/3", "2/3", 0.2056], ["Ga", "2i", "2/3", "1/3", 0.2726]], "relaxed_in": "r²SCAN", "starting_structure": "a calculated one from the Alexandria database"}, "ground_state": {"method": "r²SCAN", "program": "our DFT code", "energy_above_hull_meV_per_atom": 18, "magnetic_order": "none"}, "notes_on_the_results": {"notes": ["The remaining notes are on the crystal's structure and ground state.", "The crystal lies 18 meV per atom above another structure of this formula, one from Alexandria in space group P6_3mc."]}, "run_times": {"this_property": ["Our DFT code, r²SCAN single point with Bader charges (6 atoms, 1,152 k-points): 58 s on 4 vCPUs (Intel Xeon)."]}}